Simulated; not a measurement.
{"formula": "Hf4AgZn", "space_group": "P4/mmm", "property": "electric field gradients and quadrupole couplings", "method": {"name": "r²SCAN", "program": "dft", "known_error": "In our tests on 74 crystals, 83 quadrupole couplings of various elements lay typically 10% from the measured ones, and within 25% four times in five, though small ones can be far off."}, "notes": ["The gradients are for atoms at rest. Vzz is the tensor's principal value of largest size. A coupling is the size of eQVzz/h, for the isotope's tabulated quadrupole moment Q (Stone, IAEA, INDC(NDS)-0833, 2021). A site's number counts its element's sites in the structure's order.", "Spin–orbit coupling is left out, which can move the gradients at and beside Hf. In our tests it moved some heavy elements' by next to nothing, and Bi's in Bi₂Se₃ by over half."], "caution": "Some of these results are doubtful; see the notes after them.", "values": {"sites": {"Hf1": {"Vzz_1e21_V_per_m2": 1.63, "asymmetry": 0.0, "isotope": "177Hf", "quadrupole_coupling_size_MHz": 133, "highest_NQR_line_MHz": 28.4}, "Hf2": {"Vzz_1e21_V_per_m2": 3.59, "asymmetry": 0.0, "isotope": "177Hf", "quadrupole_coupling_size_MHz": 292, "highest_NQR_line_MHz": 62.7}, "Ag": {"Vzz_1e21_V_per_m2": -6.85, "asymmetry": 0.0}, "Zn": {"Vzz_1e21_V_per_m2": -1.35, "asymmetry": 0.0, "Vzz_axis": "along c", "isotope": "67Zn", "quadrupole_coupling_size_MHz": 3.98, "highest_NQR_line_MHz": 1.19}}}, "structure": {"cell": {"a": 3.22, "c": 11.565}, "sites": [["Hf", "2g", 0, 0, 0.3465], ["Hf", "2h", 0.5, 0.5, 0.1695], ["Ag", "1a", 0, 0, 0], ["Zn", "1d", 0.5, 0.5, 0.5]], "relaxed_in": "r²SCAN", "starting_structure": "a calculated one, made by putting other elements into a structure from the Materials Project or the Crystallography Open Database and relaxing it with the learned potential PET-OMat"}, "ground_state": {"method": "r²SCAN", "program": "dft", "energy_above_hull_meV_per_atom": 0, "magnetic_order": "none"}, "notes_on_the_results": {"notes": ["At Hf1, Hf2 and Ag, a coarser mesh of k-points may change the gradient by up to a quarter, or by 0.04 × 10²¹ V/m² where it is small."]}, "run_times": {"this_property": ["r²SCAN single point with electric field gradients (6 atoms, 3,240 k-points): 19 s on 16 vCPUs (AMD EPYC).", "r²SCAN single point with electric field gradients (6 atoms, 1,536 k-points): 33 s on 4 vCPUs (AMD EPYC).", "Together these used 7.3 vCPU-minutes."]}}